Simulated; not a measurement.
{"series": "Binding of L, with a charge of −1, to give Sn(IV) with 2 × L, at a net charge of +2", "what_changes": "the ligand L", "about": "These values are gathered from the members' own records, and the series may have further members that aren't given here. A pair of members is compared in the methods that have both. The methods disagree on it if two put it in opposite orders, each by more than any stated margin, and it's otherwise too close to tell if one is within that margin. Signs are counted likewise. A percentage is null where the mean size is within the margin. Agreement between methods doesn't show that they're right.", "quantities": [{"quantity": "log₁₀ K of binding, with 12 outer waters", "methods_and_checks": ["Single points in def2-TZVPD and SMD water, with any CCSD(T) in a local approximation (DLPNO) and near its basis limit, on B3LYP-D4's structures and vibrations of the lowest forms that a learned potential proposed, at 25 °C. Any CCSD(T) has ωB97M-V's outer waters. All methods share their arrangements, which scatter by about 6 kJ/mol a solute, so small differences between members may be chance. Against 553 binding constants that were measured, or follow from measured constants, ωB97M-V's values with 12 outer waters were 2.5 powers of ten off on average (50% of their mean size), with a mean error of +1.8. The other methods' average misses were: PBE0-D3(BJ) 3.3, r²SCAN-D4 2.9, CCSD(T) 2.5 (on 131). Between like-charged cases that differ only in the ion or the ligand, the 2741 changes were off by 67% of their measured mean size, and 92% of the 1754 of a power of ten or more had the right sign. Within one oxidation state, the 2708 changes were off by 67% of their measured mean size, and 92% of the 1736 of a power of ten or more had the right sign. The check of ωB97M-V, whose marks were 2 powers of ten, 50% and 85%, was missed."], "members": [{"member": "chloride, as Cl⁻", "note": "[SnCl(H₂O)₅]³⁺ + Cl⁻ ⇌ [SnCl₂(H₂O)₄]²⁺ + H₂O.", "ωB97M-V": 4.4, "PBE0-D3(BJ)": 4.1, "r²SCAN-D4": 2.8, "CCSD(T)": 6.2}, {"member": "fluoride, as F⁻", "note": "[SnF(H₂O)₅]³⁺ + F⁻ ⇌ [SnF₂(H₂O)₄]²⁺ + H₂O.", "ωB97M-V": 8.3, "PBE0-D3(BJ)": 7.6, "r²SCAN-D4": 8.2, "CCSD(T)": 10.5}], "agreement": {"margin": 0.5, "all methods": {"on_each_member's_sign": {"agree": 2, "disagree": 0}, "on_each_pair's_order": {"agree": 1, "disagree": 0}}, "PBE0-D3(BJ) against ωB97M-V": {"on_each_member's_sign": {"agree": 2, "disagree": 0}, "on_each_pair's_order": {"agree": 1, "disagree": 0}, "mean_difference": -0.5, "mean_absolute_difference_as_percent_of_the_mean_size": 7.9, "mean_absolute_difference_in_changes_between_members_as_percent_of_their_mean_size": 10.3}, "r²SCAN-D4 against ωB97M-V": {"on_each_member's_sign": {"agree": 2, "disagree": 0}, "on_each_pair's_order": {"agree": 1, "disagree": 0}, "mean_difference": -0.85, "mean_absolute_difference_as_percent_of_the_mean_size": 13.4, "mean_absolute_difference_in_changes_between_members_as_percent_of_their_mean_size": 38.5}, "CCSD(T) against ωB97M-V": {"on_each_member's_sign": {"agree": 2, "disagree": 0}, "on_each_pair's_order": {"agree": 1, "disagree": 0}, "mean_difference": 2.0, "mean_absolute_difference_as_percent_of_the_mean_size": 31.5, "mean_absolute_difference_in_changes_between_members_as_percent_of_their_mean_size": 10.3}}}, {"quantity": "log₁₀ K of binding, with no outer waters", "methods_and_checks": ["Single points in def2-TZVPD and SMD water, with any CCSD(T) in a local approximation (DLPNO) and near its basis limit, on B3LYP-D4's structures and vibrations of the lowest forms that a learned potential proposed, at 25 °C. Each species' form was chosen by ωB97M-V, allowing for outer waters, and so needn't be its lowest without them, or in another method. Against 553 binding constants that were measured, or follow from measured constants, ωB97M-V's values with no outer waters were 9.3 powers of ten off on average (185% of their mean size), with a mean error of +9.3. The other methods' average misses were: PBE0-D3(BJ) 10.0, r²SCAN-D4 10.1, LC-ωPBE-D3(BJ) 10.4, CCSD(T) 9.1 (on 188). Between like-charged cases that differ only in the ion or the ligand, the 2741 changes were off by 121% of their measured mean size, and 93% of the 1754 of a power of ten or more had the right sign. Within one oxidation state, the 2708 changes were off by 120% of their measured mean size, and 93% of the 1736 of a power of ten or more had the right sign. The check of ωB97M-V, whose marks were 2 powers of ten, 50% and 85%, was missed."], "members": [{"member": "chloride, as Cl⁻", "note": "[SnCl(H₂O)₅]³⁺ + Cl⁻ ⇌ [SnCl₂(H₂O)₄]²⁺ + H₂O.", "ωB97M-V": 18.4, "PBE0-D3(BJ)": 19.6, "r²SCAN-D4": 19.2, "LC-ωPBE-D3(BJ)": 18.8, "CCSD(T)": 20.2}, {"member": "fluoride, as F⁻", "note": "[SnF(H₂O)₅]³⁺ + F⁻ ⇌ [SnF₂(H₂O)₄]²⁺ + H₂O.", "ωB97M-V": 29.1, "PBE0-D3(BJ)": 29.2, "r²SCAN-D4": 30.6, "LC-ωPBE-D3(BJ)": 28.1, "CCSD(T)": 31.3}], "agreement": {"margin": 0.5, "all methods": {"on_each_member's_sign": {"agree": 2, "disagree": 0}, "on_each_pair's_order": {"agree": 1, "disagree": 0}}, "PBE0-D3(BJ) against ωB97M-V": {"on_each_member's_sign": {"agree": 2, "disagree": 0}, "on_each_pair's_order": {"agree": 1, "disagree": 0}, "mean_difference": 0.65, "mean_absolute_difference_as_percent_of_the_mean_size": 2.7, "mean_absolute_difference_in_changes_between_members_as_percent_of_their_mean_size": 10.3}, "r²SCAN-D4 against ωB97M-V": {"on_each_member's_sign": {"agree": 2, "disagree": 0}, "on_each_pair's_order": {"agree": 1, "disagree": 0}, "mean_difference": 1.15, "mean_absolute_difference_as_percent_of_the_mean_size": 4.8, "mean_absolute_difference_in_changes_between_members_as_percent_of_their_mean_size": 6.5}, "LC-ωPBE-D3(BJ) against ωB97M-V": {"on_each_member's_sign": {"agree": 2, "disagree": 0}, "on_each_pair's_order": {"agree": 1, "disagree": 0}, "mean_difference": -0.3, "mean_absolute_difference_as_percent_of_the_mean_size": 2.9, "mean_absolute_difference_in_changes_between_members_as_percent_of_their_mean_size": 13.1}, "CCSD(T) against ωB97M-V": {"on_each_member's_sign": {"agree": 2, "disagree": 0}, "on_each_pair's_order": {"agree": 1, "disagree": 0}, "mean_difference": 2.0, "mean_absolute_difference_as_percent_of_the_mean_size": 8.4, "mean_absolute_difference_in_changes_between_members_as_percent_of_their_mean_size": 3.7}}}, {"quantity": "the product's shortest bond from the centre to that ligand, in Å", "methods_and_checks": ["B3LYP-D4 in C-PCM water, with no outer waters. Each species' form was chosen by ωB97M-V, allowing for outer waters, and so needn't be its lowest without them, or in another method."], "members": [{"member": "chloride, as Cl⁻", "note": "In [SnCl₂(H₂O)₄]²⁺.", "B3LYP-D4": 2.353}, {"member": "fluoride, as F⁻", "note": "In [SnF₂(H₂O)₄]²⁺.", "B3LYP-D4": 1.941}]}]}